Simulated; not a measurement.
{"series": "BCl2* → BCl* + Cl* on Mo(110)", "what_changes": "the layer that covers the face", "about": "These values are gathered from the members' own records, and the series may have further members that aren't given here. A pair of members is compared in the methods that have both. The methods disagree on it if two put it in opposite orders, each by more than any stated margin, and it's otherwise too close to tell if one is within that margin. Signs are counted likewise. A percentage is null where the mean size is within the margin. Agreement between methods doesn't show that they're right.", "quantities": [{"quantity": "the top above the reactants, in eV", "methods_and_checks": ["Plane-wave PAW DFT. rev-vdW-DF2 made the structures and vibrations, from starts that learned potentials proposed, and r²SCAN+rVV10, optB88-vdW and RPBE are single points on those structures. optB88-vdW is close kin to rev-vdW-DF2, so their agreement shows little. RPBE has no dispersion, so it binds large fragments too weakly, to the slab and to each other. A star marks what is adsorbed. Energies are electronic, with no zero-point energy unless they say so. PET-MAD ran with D3 dispersion. A covered cell keeps its whole layer, and no barrier to getting through that is counted. Against 15 barriers of small molecules on Ru, Rh, Ir and NiAl, derived from measurements (three are those of functionals that match molecular beams, one of them RPBE), the mean absolute error was 0.41 eV (46% of the mean size) in rev-vdW-DF2, 0.50 (55%) in r²SCAN+rVV10, 0.35 (39%) in optB88-vdW and 0.16 (18%) in RPBE. On average rev-vdW-DF2 put the 7 from the gas 0.56 eV (77%) too low, the 5 splittings on the surface 0.29 eV (31%) too low and the 3 recombinations 0.28 eV (22%) too high. In rev-vdW-DF2, 29 differences between them of over 0.2 eV (0.87 on average) were 58% off, and 86% had the right sign. So rev-vdW-DF2 missed our pass mark (0.2 eV and 25%, with differences under 50% off and 85% right in sign). RPBE met it. Trends between faces are barely tested. No measured case had a halogen, a precursor or a large ligand, or was on Mo or a silicide. That check is of clean faces. Among spectators only two values were checked, water's binding among O on Ru and CO's barrier to burning among O on Rh (with 0.44 of a layer, against the measured 0.5), and the mean absolute error was 0.18 eV (20% of the mean size) in rev-vdW-DF2, 0.33 (37%) in r²SCAN+rVV10, 0.18 (21%) in optB88-vdW and 0.27 (30%) in RPBE. These are too few for a pass."], "members": [{"member": "none", "rev-vdW-DF2": 0.06, "r²SCAN+rVV10": 0.06, "optB88-vdW": 0.05, "RPBE": 0.06}, {"member": "B*, 26 in the cell, or 23.2 a nm²", "note": "Its own record lists doubts.", "rev-vdW-DF2": 0.23, "r²SCAN+rVV10": 0.26, "optB88-vdW": 0.29, "RPBE": 0.28}], "agreement": {"margin": 0.05, "all methods but RPBE": {"on_each_member's_sign": {"agree": 1, "disagree": 0, "too_close_to_tell": 1}, "on_each_pair's_order": {"agree": 1, "disagree": 0}}, "all methods": {"on_each_member's_sign": {"agree": 1, "disagree": 0, "too_close_to_tell": 1}, "on_each_pair's_order": {"agree": 1, "disagree": 0}}, "r²SCAN+rVV10 against rev-vdW-DF2": {"on_each_member's_sign": {"agree": 2, "disagree": 0}, "on_each_pair's_order": {"agree": 1, "disagree": 0}, "mean_difference": 0.015, "mean_absolute_difference_as_percent_of_the_mean_size": 10.3, "mean_absolute_difference_in_changes_between_members_as_percent_of_their_mean_size": 17.6}, "optB88-vdW against rev-vdW-DF2": {"on_each_member's_sign": {"agree": 1, "disagree": 0, "too_close_to_tell": 1}, "on_each_pair's_order": {"agree": 1, "disagree": 0}, "mean_difference": 0.025, "mean_absolute_difference_as_percent_of_the_mean_size": 24.1, "mean_absolute_difference_in_changes_between_members_as_percent_of_their_mean_size": 41.2}, "RPBE against rev-vdW-DF2": {"on_each_member's_sign": {"agree": 2, "disagree": 0}, "on_each_pair's_order": {"agree": 1, "disagree": 0}, "mean_difference": 0.025, "mean_absolute_difference_as_percent_of_the_mean_size": 17.2, "mean_absolute_difference_in_changes_between_members_as_percent_of_their_mean_size": 29.4}}}]}